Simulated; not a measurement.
{"formula": "KVO2(SeO4)·3H2O", "space_group": "P2_1", "property": "phonon spectrum", "method": {"name": "harmonic phonons by finite displacements in r²SCAN", "program": "The DFT code for the forces and phonopy 4.13 for the dynamical matrices, with our own scripts for the force constants, their interpolation and the sums", "known_error": "In our tests of r²SCAN on insulators without moments, the highest optical frequency at Γ, without any longitudinal shift, was typically 1.3% from the measured one (91 crystals) and the entropy at 298 K 1.2% (62), with nine in ten within about 6 and 4%, but one soft polar mode was 30% too low. Those tests had phonopy's usual interpolation, and not this one, which hasn't been tested against measurement. It's least sure for the softest sound waves, which it can make too stiff or too soft, and so for the displacements, above all in layers, chains or molecules."}, "notes": ["The force constants are from frozen waves at 8 distinct wavevectors, on a superlattice that is at least 12 Å across.", "The LO–TO splitting is from Born charges and ε∞ found by perturbation theory with r²SCAN.", "The optical frequencies at Γ are without the shift of the longitudinal modes.", "The sums over the modes are given whether or not the crystal survives to each temperature, and leave out anharmonicity and thermal expansion.", "An instability between the calculated wavevectors could be missed, as could a weak one to a uniform strain.", "The Debye temperature is that of a Debye spectrum with the same mean frequency, and can lie far from the usual one, which rests on the sound waves.", "Wavevectors q are in the reciprocal axes of the conventional cell.", "The remaining notes are on the crystal's structure and ground state.", "In a chromate or an alkali metal's vanadate, the gap in r²SCAN can be too wide, as four were by 15 to 23% in our tests."], "values": {"has_imaginary_modes": false, "highest_frequency_cm-1": 3693, "optical_frequencies_at_gamma_cm-1": [48, 54, 78, 78, 86, 87, 91, 94, 103, 107, 108, 111, 118, 127, 135, 136, 141, 142, 148, 153, 153, 170, 175, 182, 184, 187, 194, 203, 207, 232, 238, 242, 248, 260, 264, 265, 276, 285, 285, 319, 323, 329, 340, 347, 348, 362, 366, 372, 384, 399, 407, 414, 421, 433, 437, 458, 458, 506, 507, 519, 533, 548, 554, 625, 649, 696, 706, 731, 734, 757, 760, 784, 790, 827, 828, 841, 845, 888, 889, 900, 924, 931, 950, 965, 977, 991, 992, 1638, 1644, 1662, 1668, 1673, 1681, 3145, 3153, 3369, 3385, 3484, 3497, 3523, 3526, 3552, 3555, 3685, 3685], "highest_longitudinal_frequency_at_gamma_cm-1": 3693, "frequencies_at_zone_boundary_cm-1": {"q = (0, 1/2, 0)": [33, 33, 39, 39, 61, 61, 81, 81, 87, 87, 102, 102, 109, 109, 112, 112, 127, 127, 139, 139, 148, 148, 157, 157, 176, 176, 182, 182, 188, 188, 206, 206, 235, 235, 246, 246, 263, 263, 270, 270, 286, 286, 322, 322, 337, 337, 346, 346, 364, 364, 379, 379, 404, 404, 420, 420, 436, 436, 460, 460, 507, 507, 531, 531, 551, 551, 640, 640, 705, 705, 736, 736, 758, 758, 787, 787, 828, 828, 844, 844, 888, 888, 920, 920, 948, 948, 978, 978, 993, 993, 1643, 1643, 1664, 1664, 1678, 1678, 3155, 3155, 3382, 3382, 3500, 3500, 3525, 3525, 3555, 3555, 3685, 3685], "q = (0, 1/2, 1/2)": [43, 43, 61, 61, 76, 76, 81, 81, 91, 91, 96, 96, 105, 105, 118, 118, 122, 122, 138, 138, 140, 140, 157, 157, 173, 173, 180, 180, 183, 183, 207, 207, 236, 236, 248, 248, 263, 263, 268, 268, 289, 289, 320, 320, 340, 340, 350, 350, 366, 366, 379, 379, 413, 413, 417, 417, 437, 437, 454, 454, 510, 510, 526, 526, 545, 545, 634, 634, 710, 710, 730, 730, 759, 759, 796, 796, 831, 831, 846, 846, 890, 890, 923, 923, 940, 940, 967, 967, 1007, 1007, 1642, 1642, 1665, 1665, 1679, 1679, 3148, 3148, 3379, 3379, 3488, 3488, 3527, 3527, 3564, 3564, 3689, 3689], "q = (0, 0, 1/2)": [46, 51, 61, 64, 73, 75, 79, 82, 85, 92, 94, 102, 104, 105, 109, 119, 123, 131, 136, 138, 143, 143, 149, 162, 166, 175, 176, 179, 184, 194, 207, 207, 236, 238, 243, 245, 262, 267, 268, 270, 281, 295, 314, 326, 335, 342, 349, 357, 364, 367, 376, 383, 410, 412, 415, 422, 434, 440, 451, 457, 508, 516, 525, 527, 542, 548, 627, 649, 704, 709, 729, 733, 758, 759, 795, 795, 830, 832, 845, 847, 892, 896, 897, 932, 944, 945, 961, 976, 998, 1016, 1639, 1645, 1663, 1668, 1675, 1681, 3147, 3148, 3370, 3386, 3485, 3489, 3525, 3530, 3560, 3568, 3688, 3692], "q = (1/2, 0, 1/2)": [51, 52, 63, 65, 69, 79, 79, 82, 84, 89, 90, 93, 103, 107, 114, 121, 130, 135, 142, 145, 150, 153, 159, 164, 170, 180, 182, 186, 192, 198, 203, 208, 230, 236, 238, 248, 252, 265, 292, 292, 306, 307, 318, 324, 330, 344, 355, 360, 362, 365, 374, 380, 389, 391, 414, 416, 450, 453, 476, 480, 505, 515, 528, 532, 538, 549, 627, 635, 695, 704, 730, 733, 776, 788, 822, 824, 832, 832, 836, 841, 894, 897, 902, 928, 933, 944, 966, 974, 989, 998, 1635, 1636, 1665, 1674, 1676, 1681, 3146, 3163, 3374, 3391, 3486, 3487, 3523, 3524, 3554, 3557, 3687, 3688], "q = (1/2, 1/2, 1/2)": [55, 55, 65, 65, 72, 72, 82, 82, 86, 86, 93, 93, 105, 105, 109, 109, 131, 131, 147, 147, 150, 150, 163, 163, 177, 177, 185, 185, 195, 195, 204, 204, 236, 236, 244, 244, 256, 256, 291, 291, 306, 306, 324, 324, 335, 335, 357, 357, 364, 364, 377, 377, 392, 392, 415, 415, 452, 452, 478, 478, 510, 510, 529, 529, 544, 544, 631, 631, 700, 700, 732, 732, 782, 782, 823, 823, 832, 832, 838, 838, 896, 896, 915, 915, 938, 938, 971, 971, 994, 994, 1635, 1635, 1668, 1668, 1680, 1680, 3154, 3154, 3383, 3383, 3488, 3488, 3523, 3523, 3555, 3555, 3687, 3687], "q = (1/2, 0, 0)": [58, 59, 64, 67, 71, 79, 81, 82, 91, 91, 95, 99, 108, 114, 120, 126, 131, 137, 144, 151, 153, 155, 160, 163, 165, 168, 176, 176, 182, 188, 200, 205, 234, 239, 239, 249, 261, 269, 283, 301, 301, 308, 317, 317, 343, 350, 351, 352, 360, 361, 376, 378, 392, 405, 412, 419, 440, 447, 472, 480, 500, 522, 529, 533, 547, 552, 626, 638, 694, 704, 738, 741, 772, 783, 820, 823, 824, 830, 835, 850, 890, 897, 908, 920, 931, 947, 964, 972, 991, 999, 1633, 1635, 1667, 1674, 1679, 1681, 3152, 3158, 3372, 3388, 3486, 3490, 3525, 3527, 3555, 3560, 3685, 3685], "q = (1/2, 1/2, 0)": [59, 59, 69, 69, 75, 75, 79, 79, 92, 92, 95, 95, 111, 111, 124, 124, 128, 128, 147, 147, 156, 156, 161, 161, 167, 167, 174, 174, 189, 189, 200, 200, 237, 237, 246, 246, 265, 265, 290, 290, 305, 305, 317, 317, 345, 345, 355, 355, 359, 359, 378, 378, 398, 398, 415, 415, 443, 443, 476, 476, 512, 512, 531, 531, 549, 549, 633, 633, 699, 699, 740, 740, 778, 778, 822, 822, 824, 824, 845, 845, 893, 893, 916, 916, 940, 940, 967, 967, 996, 996, 1634, 1634, 1670, 1670, 1680, 1680, 3154, 3154, 3380, 3380, 3489, 3489, 3526, 3526, 3557, 3557, 3685, 3685]}, "dispersion_cm-1": {"(ζ, 0, 0)": {"ζ = 0": [0, 0, 0, 48, 54, 78, 78, 87, 88, 92, 95, 103, 107, 108, 111, 118, 127, "…", 3532, 3552, 3561, 3685, 3685], "ζ = 1/4*": [34, 37, 61, 72, 75, 76, 82, 83, 88, 92, 98, 99, 105, 109, 117, "…", 3530, 3553, 3561, 3685, 3685], "ζ = 1/2": [58, 59, 64, 67, 71, 79, 81, 82, 91, 91, 95, 99, 108, 114, 120, "…", 3527, 3555, 3560, 3685, 3685]}, "(0, ζ, 0)": {"ζ = 0": [0, 0, 0, 48, 54, 78, 79, 86, 87, 91, 103, 105, 108, 108, 116, 118, 128, "…", 3526, 3555, 3555, 3685, 3685], "ζ = 1/4*": [18, 21, 32, 44, 51, 78, 80, 82, 87, 88, 103, 104, 106, 109, 115, "…", 3526, 3555, 3555, 3685, 3685], "ζ = 1/2": [33, 33, 39, 39, 61, 61, 81, 81, 87, 87, 102, 102, 109, 109, 112, 112, 127, 127, 139, 139, 148, 148, 157, 157, 176, 176, 183, 183, 188, 188, "…", 3382, 3382, 3500, 3500, 3525, 3525, 3555, 3555, 3685, 3685]}, "(0, 0, ζ)": {"ζ = 0": [0, 0, 0, 48, 54, 78, 79, 87, 88, 95, 96, 103, 107, 108, 111, 121, 127, "…", 3531, 3552, 3570, 3685, 3693], "ζ = 1/4*": [28, 31, 47, 59, 64, 78, 80, 84, 87, 90, 95, 102, 102, 110, 115, "…", 3530, 3556, 3569, 3686, 3692], "ζ = 1/2": [46, 51, 61, 64, 73, 75, 79, 82, 85, 92, 94, 103, 104, 105, 109, "…", 3530, 3560, 3568, 3688, 3692]}}, "density_of_states": {"bin_width_cm-1": 200, "percent_of_modes": [28, 21, 12, 8, 14, 1, 0, 0, 6, 0, 0, 0, 0, 0, 0, 2, 2, 6, 2]}, "mean_frequency_cm-1": 819, "mean_frequency_by_element_cm-1": {"K": 104, "V": 364, "H": 1683, "Se": 333, "O": 427}, "debye_temperature_of_the_mean_frequency_K": 1570, "widest_gap_cm-1": 1463, "branch_groups": [{"branches": 32, "range_cm-1": [0, 210], "kinetic_energy_percent": {"O": 61, "K": 19}}, {"branches": 28, "range_cm-1": [228, 480], "kinetic_energy_percent": {"O": 75, "H": 11}}, {"branches": 6, "range_cm-1": [500, 554], "kinetic_energy_percent": {"H": 61, "O": 32}}, {"branches": 2, "range_cm-1": [625, 656], "kinetic_energy_percent": {"H": 91}}, {"branches": 2, "range_cm-1": [694, 710], "kinetic_energy_percent": {"H": 93}}, {"branches": 2, "range_cm-1": [727, 741], "kinetic_energy_percent": {"H": 91}}, {"branches": 8, "range_cm-1": [757, 857], "kinetic_energy_percent": {"H": 47, "O": 46}}, {"branches": 8, "range_cm-1": [888, 979], "kinetic_energy_percent": {"O": 63, "H": 22}}, {"branches": 2, "range_cm-1": [989, 1016], "kinetic_energy_percent": {"O": 65, "V": 18, "H": 16}}, {"branches": 2, "range_cm-1": [1633, 1645], "kinetic_energy_percent": {"H": 93}}, {"branches": 4, "range_cm-1": [1662, 1682], "kinetic_energy_percent": {"H": 93}}, {"branches": 2, "range_cm-1": [3145, 3173], "kinetic_energy_percent": {"H": 94}}, {"branches": 2, "range_cm-1": [3369, 3399], "kinetic_energy_percent": {"H": 94}}, {"branches": 2, "range_cm-1": [3484, 3502], "kinetic_energy_percent": {"H": 95}}, {"branches": 2, "range_cm-1": [3523, 3533], "kinetic_energy_percent": {"H": 95}}, {"branches": 2, "range_cm-1": [3552, 3572], "kinetic_energy_percent": {"H": 94}}, {"branches": 2, "range_cm-1": [3685, 3693], "kinetic_energy_percent": {"H": 94}}], "zero_point_energy_meV_per_atom": 152.3, "vibrational_free_energy_meV_per_atom": {"50 K": 152, "100 K": 150, "200 K": 142, "298 K": 127, "600 K": 54, "1000 K": -89}, "vibrational_entropy_J_per_K_mol_atoms": {"50 K": 1.6, "100 K": 5.1, "200 K": 11.6, "298 K": 16.9, "600 K": 28.9, "1000 K": 39.2}, "isochoric_heat_capacity_J_per_K_mol_atoms": {"50 K": 3.2, "100 K": 7.0, "200 K": 11.9, "298 K": 14.8, "600 K": 19.1, "1000 K": 21.3}, "isochoric_specific_heat_at_298_K_J_per_g_K": 0.837, "mean_on_site_force_constant_N_per_m": {"K": 29, "V": 662, "H": 264, "Se": 940, "O": 370}, "rms_displacement_along_one_axis_at_298_K_Å": {"K": 0.157, "V": 0.105, "H": 0.189, "Se": 0.1, "O": 0.139}, "rms_displacement_along_one_axis_at_0_K_Å": {"K": 0.068, "V": 0.045, "H": 0.144, "Se": 0.04, "O": 0.07}, "rms_displacement_by_axis_at_298_K_Å": {"K": {"a": 0.14, "b": 0.169, "c": 0.147}, "V": {"a": 0.084, "b": 0.108, "c": 0.119}, "H": {"a": 0.183, "b": 0.195, "c": 0.189}, "Se": {"a": 0.083, "b": 0.106, "c": 0.108}, "O": {"a": 0.126, "b": 0.142, "c": 0.147}}}, "structure": {"cell": {"a": 6.36, "b": 9.784, "c": 6.654, "beta": 107.19}, "sites": [["K", "2a", 0.185, 0.0035, 0.1781], ["V", "2a", 0.1196, 0.3487, 0.3868], ["H", "2a", 0.0355, 0.1164, 0.6537], ["H", "2a", 0.1809, 0.6194, 0.2698], ["H", "2a", 0.2673, 0.5573, 0.6938], ["H", "2a", 0.3098, 0.4246, 0.8178], ["H", "2a", 0.3914, 0.6843, 0.0844], ["H", "2a", 0.4785, 0.206, 0.6853], ["Se", "2a", 0.42, 0.8535, 0.7329], ["O", "2a", 0.0451, 0.2967, 0.1462], ["O", "2a", 0.0574, 0.5613, 0.2831], ["O", "2a", 0.1687, 0.8765, 0.5642], ["O", "2a", 0.1893, 0.208, 0.5261], ["O", "2a", 0.2038, 0.4664, 0.6964], ["O", "2a", 0.374, 0.7159, 0.2167], ["O", "2a", 0.4255, 0.4084, 0.415], ["O", "2a", 0.4595, 0.692, 0.7906], ["O", "2a", 0.4589, 0.9501, 0.938]], "relaxed_in": "r²SCAN", "starting_structure": "a calculated one from the Materials Project"}, "ground_state": {"method": "r²SCAN", "program": "dft", "energy_above_hull_meV_per_atom": 3, "magnetic_order": "none"}, "notes_on_the_results": {"notes": ["For the interpolation, each force constant, apart from the dipoles' part, which is summed by Ewald's method, is shared among its pair's periodic images, with weights that fall as the seventh power of their distance, and the shares are then adjusted to meet Born and Huang's conditions of rotational invariance and zero stress. That leaves the modes at the superlattice's own wavevectors as they were calculated.", "The zone's boundary is listed only where a wave doubles the cell. The softest mode there has 46% of its kinetic energy on O, 24% on Se, 17% on V and 11% on K. O moves furthest.", "The dispersion's lines are in the reciprocal axes of the conventional cell, and run from Γ up to the wave that doubles the primitive cell. A point with * is interpolated, which is least sure for the lowest branches, and can make a real mode imaginary, or an imaginary one real. At ζ = 0 the longitudinal modes have their shift for that direction. Only the lowest and the highest modes are listed, and … stands for the rest."]}, "run_times": {"this_property": ["r²SCAN single point, 487 runs: from 9 s (36 atoms, 64 k-points) to 2.7 min (72 atoms, 32 k-points) on 16 vCPUs, summing to 5.1 h.", "r²SCAN DFPT permittivity and Born charges with their ground state (36 atoms, 24 k-points, further k-points of its own for the field's response): 42 s on 16 vCPUs (Intel Xeon).", "phonopy, phonon spectrum and thermal properties from given force constants (36 atoms): 18 s on 4 vCPUs (AMD EPYC).", "phonopy, phonon spectrum and thermal properties from given force constants (36 atoms): 2.4 min on 1 vCPU (Intel Xeon).", "phonopy, phonon density of states from given force constants (36 atoms): 37 s on 1 vCPU (Intel Xeon).", "phonopy, phonon dispersion from given force constants (36 atoms): 2 s on 1 vCPU (Intel Xeon).", "Together these used 82 vCPU-hours."]}}